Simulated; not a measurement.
{"formula": "Ba2NiCuSb2", "space_group": "P-6m2", "property": "magnetic moments under pressure", "method": {"name": "r²SCAN+rVV10, from cells of slightly less and more volume with the shape and atoms relaxed, at 0 K", "program": "dft", "known_error": "In our tests of r²SCAN on three strongly magnetic metals, the net moment's fall with pressure was within 12% of the measured one in two of them, but three times too small in YFe₂, and in 29 crystals whose d ln m/d ln V was 1 or more, another meta-GGA found no magnetic order in half, and typically differed by a factor of two in the rest."}, "notes": ["The values leave out spin–orbit coupling."], "caution": "The crystal's structure or ground state is in some doubt; see the notes after the results.", "structure": {"cell": {"a": 4.465, "c": 9.794}, "sites": [["Ba", "2g", 0, 0, 0.2463], ["Ni", "1c", "1/3", "2/3", 0], ["Cu", "1f", "2/3", "1/3", 0.5], ["Sb", "1d", "1/3", "2/3", 0.5], ["Sb", "1e", "2/3", "1/3", 0]], "relaxed_in": "r²SCAN+rVV10", "starting_structure": "a calculated one from the Open Quantum Materials Database"}, "values": {"log_moment_slope_with_log_volume": null, "hydrostatic_bulk_modulus_GPa": 54.3}, "ground_state": {"method": "r²SCAN+rVV10", "program": "dft", "energy_above_hull_meV_per_atom": 65, "magnetic_order": "ferromagnetic", "kind_of_order_is_decided_in_this_method": false}, "notes_on_the_results": {"notes": ["With 2% less and more volume (steps of 0.02 in ln V), and the shape and atoms relaxed, in the same magnetic order, the pressure changes by +1.13 and −1.04 GPa, which is a bulk modulus of 54.3 GPa. Each 1% of volume changes a by 0.28% and c by 0.45%.", "The moments are too weak for a slope, at 0.028 μB per atom. From the squeezed cell to the stretched one, the integral of the spin density's size is 0.028, 0.028 and 0.028 μB per atom.", "The remaining notes are on the crystal's structure and ground state.", "The magnetic order is undecided, since the lowest states are too close to rank with confidence. DFT often gives a metal weak moments that the real one lacks, so this one's may not be real."]}, "run_times": {"this_property": ["r²SCAN+rVV10 relaxation in a fixed cell, 5 runs (6 atoms, 605 k-points, spin-polarised): from 10 s (1 step) to 29 s (2 steps) on 16 vCPUs, summing to 91 s."]}}